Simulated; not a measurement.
{"material": "amorphous Ge₀.₈Al₀.₂O₁.₉ on GaN", "family": "amorphous insulators on GaN and silicon carbide", "design": {"channel": "GaN", "host": "Ge", "guest": "Al", "share": 0.2, "nitrogen": 0}, "what": "one periodic stack of amorphous Ge₀.₈Al₀.₂O₁.₉ and GaN(0001), with two interfaces", "formula": "Al8Ga120Ge32H18N120O85", "method": "Quenched from the melt with the learned potential PET-MAD, and partly relaxed in r²SCAN with the channel's inner planes held. The barriers use this stack's line-up, HSE06 edges for the channel, and dielectric-dependent PBE0 edges for the vibrating glass. The channel is two mirrored halves, whose backs are capped with hydrogen and face each other across a gap.", "check_against_measurements": {"summary": "Barriers for holes were compared with 18 photoemission values from three groups, mostly of simple oxides on GaN. A change of insulator within one group's values was 0.63 eV off, against 1.03 eV for predicting no change, but among the metal oxides alone it was hardly better than predicting no change. Barriers for electrons failed the same check (1.6 eV off, no better than no change), and oxynitrides, the interface's own dipole and the other properties are unchecked.", "properties": {"barrier for holes": {"bar": "missed, with an error in a change of 0.63 eV, where 0.5 was allowed and predicting no change gives 1.03", "least_change_taken_as_resolved": "0.65 eV"}}, "failed": {"barrier for electrons": "an error in a change of 1.63 eV, against a bar of 0.50 and 1.60 for predicting no change"}}, "known_limit": "Against 12 measured cases on GaN and SiC, ten of this method's conduction edges were within about 0.8 eV, as often high as low. MgO's was about 3 eV too low, and that of an oxide of Al and Ti 1.5 eV too high. So a change in the barrier for electrons between insulators was no better than predicting none.", "caveats": ["By our own rule, a cell is partly crystallised if its cations' strongest Bragg peak is over half a perfect crystal's. Glassy ones have 0.15 to 0.4 of it, and some lie between.", "The hybrid's gaps of these glasses can miss those of real films by about 2 eV either way. Silica's is 9.9 eV against a measured 8.9 (Afanas'ev and Stesmans, 2000), and MgO's barriers on GaN are 2.3 eV for holes and 0.1 for electrons, against a measured 1.2 and 2.8 (Supardan and colleagues, 2019)."], "quench_ps": 13.8, "partly_crystallised": false, "strongest_bragg_peak_of_the_cations": 0.236, "barriers_ev": {"electrons": 1.643, "holes": 1.763}, "r2scan_gap_at_one_k_point_ev": 2.234, "largest_force_left_ev_angstrom": 0.109, "structure_from_learned_potential": {"lattice_angstrom": [[9.567, 5.524, 0.0], [-9.567, 5.524, 0.0], [0.0, 0.0, 47.57]], "sites_fractional": [["Ga", 0.9919, 0.4851, 0.5927], ["Ga", 0.1711, 0.8339, 0.5932], ["Ga", 0.0013, 0.9969, 0.5877], ["Ga", 0.168, 0.3288, 0.5902], ["Ga", 0.3381, 0.6648, 0.5906], ["Ga", 0.3335, 0.1655, 0.5888], ["Ga", 0.4991, 0.491, 0.5891], ["Ga", 0.6686, 0.8308, 0.5866], ["Ga", 0.5037, 0.005, 0.5883], ["Ga", 0.6683, 0.3336, 0.5887], ["Ga", 0.8332, 0.6585, 0.5909], ["Ga", 0.8323, 0.1588, 0.5865], ["N", 0.1643, 0.66, 0.5804], ["N", 0.3313, 0.9976, 0.576], ["N", 0.1681, 0.1641, 0.5758], ["N", 0.3323, 0.4966, 0.5763], ["N", 0.5019, 0.8349, 0.5762], ["N", 0.4975, 0.3264, 0.5749], ["N", 0.666, 0.6595, 0.5765], ["N", 0.8345, 0.9933, 0.5739], ["N", 0.6702, 0.1691, 0.5748], ["N", 0.8409, 0.5007, 0.5757], ["N", 0.003, 0.8279, 0.5771], ["N", 0.0023, 0.3297, 0.5765], ["Ga", 0.1654, 0.6656, 0.5371], ["Ga", 0.332, 0.9993, 0.5353], ["Ga", 0.1672, 0.1668, 0.5349], ["Ga", 0.3329, 0.4995, 0.5355], ["Ga", 0.4997, 0.8335, 0.535], ["Ga", 0.4996, 0.3322, 0.5347], ["Ga", 0.6669, 0.6648, 0.5353], ["Ga", 0.8338, 0.9993, 0.5338], ["Ga", 0.6668, 0.1676, 0.5346], ["Ga", 0.8352, 0.5007, 0.5353], ["Ga", 0.0008, 0.8318, 0.536], ["Ga", 0.0011, 0.3343, 0.5355], ["N", 0.0, 0.5, 0.5218], ["N", 0.1667, 0.8333, 0.5218], ["N", 0.0, 0.0, 0.5218], ["N", 0.1667, 0.3333, 0.5218], ["N", 0.3333, 0.6667, 0.5218], ["N", 0.3333, 0.1667, 0.5218], ["N", 0.5, 0.5, 0.5218], ["N", 0.6667, 0.8333, 0.5218], ["N", 0.5, 0.0, 0.5218], ["N", 0.6667, 0.3333, 0.5218], ["N", 0.8333, 0.6667, 0.5218], ["N", 0.8333, 0.1667, 0.5218], ["Ga", 0.0, 0.5, 0.4806], ["Ga", 0.1667, 0.8333, 0.4806], ["Ga", 0.0, 0.0, 0.4806], ["Ga", 0.1667, 0.3333, 0.4806], ["Ga", 0.3333, 0.6667, 0.4806], ["Ga", 0.3333, 0.1667, 0.4806], ["Ga", 0.5, 0.5, 0.4806], ["Ga", 0.6667, 0.8333, 0.4806], ["Ga", 0.5, 0.0, 0.4806], ["Ga", 0.6667, 0.3333, 0.4806], ["Ga", 0.8333, 0.6667, 0.4806], ["Ga", 0.8333, 0.1667, 0.4806], ["N", 0.1667, 0.6667, 0.4672], ["N", 0.3333, 1.0, 0.4672], ["N", 0.1667, 0.1667, 0.4672], ["N", 0.3333, 0.5, 0.4672], ["N", 0.5, 0.8333, 0.4672], ["N", 0.5, 0.3333, 0.4672], ["N", 0.6667, 0.6667, 0.4672], ["N", 0.8333, 1.0, 0.4672], ["N", 0.6667, 0.1667, 0.4672], ["N", 0.8333, 0.5, 0.4672], ["N", 0.0, 0.8333, 0.4672], ["N", 1.0, 0.3333, 0.4672], ["Ga", 0.1667, 0.6667, 0.426], ["Ga", 0.3333, 1.0, 0.426], ["Ga", 0.1667, 0.1667, 0.426], ["Ga", 0.3333, 0.5, 0.426], ["Ga", 0.5, 0.8333, 0.426], ["Ga", 0.5, 0.3333, 0.426], ["Ga", 0.6667, 0.6667, 0.426], ["Ga", 0.8333, 1.0, 0.426], ["Ga", 0.6667, 0.1667, 0.426], ["Ga", 0.8333, 0.5, 0.426], ["Ga", 0.0, 0.8333, 0.426], ["Ga", 1.0, 0.3333, 0.426], ["N", 0.0, 0.5, 0.4126], ["N", 0.1667, 0.8333, 0.4126], ["N", 0.0, 0.0, 0.4126], ["N", 0.1667, 0.3333, 0.4126], ["N", 0.3333, 0.6667, 0.4126], ["N", 0.3333, 0.1667, 0.4126], ["N", 0.5, 0.5, 0.4126], ["N", 0.6667, 0.8333, 0.4126], ["N", 0.5, 0.0, 0.4126], ["N", 0.6667, 0.3333, 0.4126], ["N", 0.8333, 0.6667, 0.4126], ["N", 0.8333, 0.1667, 0.4126], ["Ga", 0.0, 0.5, 0.3714], ["Ga", 0.1667, 0.8333, 0.3714], ["Ga", 0.0, 0.0, 0.3714], ["Ga", 0.1667, 0.3333, 0.3714], ["Ga", 0.3333, 0.6667, 0.3714], ["Ga", 0.3333, 0.1667, 0.3714], ["Ga", 0.5, 0.5, 0.3714], ["Ga", 0.6667, 0.8333, 0.3714], ["Ga", 0.5, 0.0, 0.3714], ["Ga", 0.6667, 0.3333, 0.3714], ["Ga", 0.8333, 0.6667, 0.3714], ["Ga", 0.8333, 0.1667, 0.3714], ["N", 0.1667, 0.6667, 0.358], ["N", 0.3333, 1.0, 0.358], ["N", 0.1667, 0.1667, 0.358], ["N", 0.3333, 0.5, 0.358], ["N", 0.5, 0.8333, 0.358], ["N", 0.5, 0.3333, 0.358], ["N", 0.6667, 0.6667, 0.358], ["N", 0.8333, 1.0, 0.358], ["N", 0.6667, 0.1667, 0.358], ["N", 0.8333, 0.5, 0.358], ["N", 0.0, 0.8333, 0.358], ["N", 1.0, 0.3333, 0.358], ["H", 0.3333, 1.0, 0.3365], ["H", 0.1667, 0.1667, 0.3365], ["H", 0.3333, 0.5, 0.3365], ["H", 0.5, 0.8333, 0.3365], ["H", 0.6667, 0.6667, 0.3365], ["H", 0.6667, 0.1667, 0.3365], ["H", 0.8333, 0.5, 0.3365], ["H", 0.0, 0.8333, 0.3365], ["H", 1.0, 0.3333, 0.3365], ["Ga", 0.0058, 0.4953, 0.9999], ["Ga", 0.1616, 0.8263, 0.9987], ["Ga", 0.9949, 0.9984, 0.9999], ["Ga", 0.1636, 0.3332, 0.0013], ["Ga", 0.3362, 0.6693, 0.9992], ["Ga", 0.3323, 0.1685, 0.0006], ["Ga", 0.4968, 0.5013, 0.0016], ["Ga", 0.6644, 0.8397, 0.9986], ["Ga", 0.4982, 0.0026, 0.0005], ["Ga", 0.6668, 0.3337, 0.0021], ["Ga", 0.832, 0.6655, 0.999], ["Ga", 0.8321, 0.1655, 0.0037], ["N", 0.1693, 0.6659, 0.0134], ["N", 0.3289, 0.9991, 0.0118], ["N", 0.1648, 0.1629, 0.0136], ["N", 0.3314, 0.5013, 0.0136], ["N", 0.5, 0.8391, 0.0138], ["N", 0.4969, 0.3337, 0.0146], ["N", 0.6644, 0.6706, 0.0122], ["N", 0.8297, 0.997, 0.0148], ["N", 0.6625, 0.1655, 0.0142], ["N", 0.8383, 0.5004, 0.013], ["N", 0.998, 0.831, 0.0126], ["N", 0.9989, 0.3287, 0.0161], ["Ga", 0.1674, 0.6665, 0.0542], ["Ga", 0.3323, 0.9995, 0.0541], ["Ga", 0.166, 0.1658, 0.0545], ["Ga", 0.3329, 0.5005, 0.0546], ["Ga", 0.5005, 0.834, 0.0545], ["Ga", 0.4991, 0.3332, 0.0552], ["Ga", 0.6669, 0.6682, 0.054], ["Ga", 0.8328, 0.9989, 0.055], ["Ga", 0.6658, 0.1661, 0.0552], ["Ga", 0.8351, 0.5008, 0.0543], ["Ga", 0.9999, 0.833, 0.0539], ["Ga", 0.0004, 0.3333, 0.0558], ["N", 0.0, 0.5, 0.0681], ["N", 0.1667, 0.8333, 0.0681], ["N", 0.0, 0.0, 0.0681], ["N", 0.1667, 0.3333, 0.0681], ["N", 0.3333, 0.6667, 0.0681], ["N", 0.3333, 0.1667, 0.0681], ["N", 0.5, 0.5, 0.0681], ["N", 0.6667, 0.8333, 0.0681], ["N", 0.5, 0.0, 0.0681], ["N", 0.6667, 0.3333, 0.0681], ["N", 0.8333, 0.6667, 0.0681], ["N", 0.8333, 0.1667, 0.0681], ["Ga", 0.0, 0.5, 0.1092], ["Ga", 0.1667, 0.8333, 0.1092], ["Ga", 0.0, 0.0, 0.1092], ["Ga", 0.1667, 0.3333, 0.1092], ["Ga", 0.3333, 0.6667, 0.1092], ["Ga", 0.3333, 0.1667, 0.1092], ["Ga", 0.5, 0.5, 0.1092], ["Ga", 0.6667, 0.8333, 0.1092], ["Ga", 0.5, 0.0, 0.1092], ["Ga", 0.6667, 0.3333, 0.1092], ["Ga", 0.8333, 0.6667, 0.1092], ["Ga", 0.8333, 0.1667, 0.1092], ["N", 0.1667, 0.6667, 0.1226], ["N", 0.3333, 1.0, 0.1226], ["N", 0.1667, 0.1667, 0.1226], ["N", 0.3333, 0.5, 0.1226], ["N", 0.5, 0.8333, 0.1226], ["N", 0.5, 0.3333, 0.1226], ["N", 0.6667, 0.6667, 0.1226], ["N", 0.8333, 1.0, 0.1226], ["N", 0.6667, 0.1667, 0.1226], ["N", 0.8333, 0.5, 0.1226], ["N", 0.0, 0.8333, 0.1226], ["N", 1.0, 0.3333, 0.1226], ["Ga", 0.1667, 0.6667, 0.1638], ["Ga", 0.3333, 1.0, 0.1638], ["Ga", 0.1667, 0.1667, 0.1638], ["Ga", 0.3333, 0.5, 0.1638], ["Ga", 0.5, 0.8333, 0.1638], ["Ga", 0.5, 0.3333, 0.1638], ["Ga", 0.6667, 0.6667, 0.1638], ["Ga", 0.8333, 1.0, 0.1638], ["Ga", 0.6667, 0.1667, 0.1638], ["Ga", 0.8333, 0.5, 0.1638], ["Ga", 0.0, 0.8333, 0.1638], ["Ga", 1.0, 0.3333, 0.1638], ["N", 0.0, 0.5, 0.1772], ["N", 0.1667, 0.8333, 0.1772], ["N", 0.0, 0.0, 0.1772], ["N", 0.1667, 0.3333, 0.1772], ["N", 0.3333, 0.6667, 0.1772], ["N", 0.3333, 0.1667, 0.1772], ["N", 0.5, 0.5, 0.1772], ["N", 0.6667, 0.8333, 0.1772], ["N", 0.5, 0.0, 0.1772], ["N", 0.6667, 0.3333, 0.1772], ["N", 0.8333, 0.6667, 0.1772], ["N", 0.8333, 0.1667, 0.1772], ["Ga", 0.0, 0.5, 0.2184], ["Ga", 0.1667, 0.8333, 0.2184], ["Ga", 0.0, 0.0, 0.2184], ["Ga", 0.1667, 0.3333, 0.2184], ["Ga", 0.3333, 0.6667, 0.2184], ["Ga", 0.3333, 0.1667, 0.2184], ["Ga", 0.5, 0.5, 0.2184], ["Ga", 0.6667, 0.8333, 0.2184], ["Ga", 0.5, 0.0, 0.2184], ["Ga", 0.6667, 0.3333, 0.2184], ["Ga", 0.8333, 0.6667, 0.2184], ["Ga", 0.8333, 0.1667, 0.2184], ["N", 0.1667, 0.6667, 0.2318], ["N", 0.3333, 1.0, 0.2318], ["N", 0.1667, 0.1667, 0.2318], ["N", 0.3333, 0.5, 0.2318], ["N", 0.5, 0.8333, 0.2318], ["N", 0.5, 0.3333, 0.2318], ["N", 0.6667, 0.6667, 0.2318], ["N", 0.8333, 1.0, 0.2318], ["N", 0.6667, 0.1667, 0.2318], ["N", 0.8333, 0.5, 0.2318], ["N", 0.0, 0.8333, 0.2318], ["N", 1.0, 0.3333, 0.2318], ["H", 0.3333, 1.0, 0.2533], ["H", 0.1667, 0.1667, 0.2533], ["H", 0.3333, 0.5, 0.2533], ["H", 0.5, 0.8333, 0.2533], ["H", 0.6667, 0.6667, 0.2533], ["H", 0.6667, 0.1667, 0.2533], ["H", 0.8333, 0.5, 0.2533], ["H", 0.0, 0.8333, 0.2533], ["H", 1.0, 0.3333, 0.2533], ["O", 0.1261, 0.2752, 0.8705], ["Ge", 0.5341, 0.2754, 0.8296], ["O", 0.6129, 0.4147, 0.6731], ["O", 0.8103, 0.9091, 0.9127], ["O", 0.6792, 0.4949, 0.7731], ["Ge", 0.6612, 0.4787, 0.9492], ["O", 0.7943, 0.6344, 0.9613], ["Ge", 0.8576, 0.0255, 0.9426], ["O", 0.3481, 0.7249, 0.7682], ["O", 0.6364, 0.6648, 0.8168], ["Ge", 0.2218, 0.4291, 0.6983], ["O", 0.3155, 0.3685, 0.9114], ["O", 0.4727, 0.9926, 0.9583], ["O", 0.9924, 0.9878, 0.6263], ["Ge", 0.5962, 0.1649, 0.6909], ["Ge", 0.2445, 0.7406, 0.7422], ["Ge", 0.9733, 0.2138, 0.8498], ["O", 0.4128, 0.6944, 0.9638], ["O", 0.166, 0.4223, 0.7814], ["Ge", 0.3226, 0.5762, 0.7857], ["O", 0.8088, 0.4283, 0.8794], ["O", 0.528, 0.8865, 0.813], ["O", 0.5565, 0.6315, 0.6686], ["Ge", 0.5742, 0.5194, 0.7962], ["O", 0.5608, 0.1873, 0.9127], ["O", 0.3081, 0.1513, 0.6317], ["Al", 0.4081, 0.7687, 0.8838], ["Ge", 0.6808, 0.0131, 0.795], ["Ge", 0.4209, 0.0943, 0.9349], ["O", 0.8608, 0.4972, 0.6849], ["Ge", 0.8759, 0.2448, 0.6474], ["O", 0.4934, 0.4721, 0.9613], ["O", 0.7241, 0.2444, 0.6633], ["O", 0.711, 0.3814, 0.8243], ["Al", 0.8005, 0.118, 0.737], ["O", 0.6607, 0.0463, 0.7606], ["O", 0.9523, 0.1697, 0.7678], ["O", 0.6756, 0.4061, 0.6224], ["O", 0.8101, 0.1134, 0.6234], ["O", 0.2128, 0.8665, 0.6319], ["O", 0.7852, 0.9304, 0.7954], ["O", 0.4232, 0.0736, 0.6778], ["O", 0.6829, 0.8205, 0.6264], ["O", 0.3108, 0.3582, 0.6738], ["O", 0.3766, 0.6754, 0.6282], ["O", 0.8623, 0.5313, 0.7339], ["Ge", 0.633, 0.3436, 0.8918], ["Ge", 0.9608, 0.3227, 0.9431], ["Al", 0.77, 0.4267, 0.6525], ["O", 0.4556, 0.3585, 0.811], ["O", 0.6515, 0.0544, 0.708], ["O", 0.7692, 0.1603, 0.8149], ["Ge", 0.8559, 0.5405, 0.7709], ["O", 0.1664, 0.314, 0.727], ["Al", 0.9741, 0.4809, 0.7109], ["O", 0.5894, 0.7965, 0.8643], ["O", 0.361, 0.8368, 0.7152], ["O", 0.2237, 0.8549, 0.8084], ["O", 0.0989, 0.4665, 0.6856], ["O", 0.6157, 0.5423, 0.7198], ["O", 0.0661, 0.4605, 0.9664], ["O", 0.1159, 0.0884, 0.6784], ["Ge", 0.9433, 0.0449, 0.6886], ["Ge", 0.9642, 0.0512, 0.7928], ["O", 0.3662, 0.854, 0.8596], ["O", 0.8558, 0.3968, 0.932], ["Ge", 0.0616, 0.3383, 0.7523], ["O", 0.1305, 0.2826, 0.6282], ["O", 0.3344, 0.5874, 0.8803], ["O", 0.1869, 0.3083, 0.964], ["O", 0.9461, 0.1951, 0.6746], ["Al", 0.5394, 0.7401, 0.8288], ["O", 0.9671, 0.3638, 0.8425], ["Ge", 0.7175, 0.931, 0.8857], ["O", 0.0786, 0.444, 0.9082], ["Ge", 0.2147, 0.4232, 0.8905], ["O", 0.9096, 0.4308, 0.7852], ["O", 0.637, 0.3257, 0.9645], ["O", 0.3705, 0.5758, 0.7119], ["Ge", 0.1844, 0.7943, 0.9268], ["O", 0.6287, 0.4698, 0.9137], ["O", 0.6012, 0.7929, 0.729], ["Al", 0.8404, 0.3405, 0.817], ["O", 0.1717, 0.8435, 0.7502], ["O", 0.1176, 0.5669, 0.7356], ["O", 0.8821, 0.0312, 0.7217], ["O", 0.4374, 0.4396, 0.625], ["O", 0.0425, 0.6821, 0.905], ["Ge", 0.4941, 0.8446, 0.943], ["O", 0.9571, 0.1853, 0.9227], ["Ge", 0.3308, 0.3371, 0.9458], ["Ge", 0.1087, 0.8531, 0.784], ["O", 0.8379, 0.8731, 0.6755], ["O", 0.1386, 0.7779, 0.9616], ["O", 0.5635, 0.8985, 0.9076], ["O", 0.9611, 0.9816, 0.9625], ["O", 0.5111, 0.3003, 0.8658], ["O", 0.5077, 0.0532, 0.625], ["O", 0.266, 0.9752, 0.9183], ["O", 0.9415, 0.7058, 0.7866], ["Ge", 0.5279, 0.8689, 0.708], ["O", 0.9141, 0.309, 0.7306], ["O", 0.3691, 0.6059, 0.82], ["O", 0.8436, 0.6862, 0.63], ["O", 0.0777, 0.9953, 0.7817], ["O", 0.6273, 0.2814, 0.7171], ["O", 0.6707, 0.9021, 0.9601], ["Ge", 0.3597, 0.0183, 0.6434], ["O", 0.9251, 0.4126, 0.6317], ["O", 0.4644, 0.5534, 0.7683], ["O", 0.3524, 0.1853, 0.9568], ["O", 0.3259, 0.7659, 0.9196], ["O", 0.4629, 0.1027, 0.8222], ["O", 0.0269, 0.1339, 0.8248], ["Al", 0.7116, 0.4634, 0.7095], ["Ge", 0.5196, 0.6099, 0.7315], ["Ge", 0.8508, 0.8395, 0.6405], ["O", 0.5318, 0.8654, 0.6711], ["Ge", 0.5252, 0.7432, 0.6479], ["O", 0.8168, 0.084, 0.8674], ["Ge", 0.9505, 0.4991, 0.903], ["Ge", 0.4958, 0.4585, 0.6589], ["O", 0.8397, 0.1712, 0.9653], ["Ge", 0.1936, 0.2016, 0.6499], ["Al", 0.3817, 0.9237, 0.8268]]}, "structure_after_r2scan": {"lattice_angstrom": [[9.567, 5.524, 0.0], [-9.567, 5.524, 0.0], [0.0, 0.0, 47.57]], "sites_fractional": [["Ga", 0.9909, 0.4876, 0.5925], ["Ga", 0.1703, 0.8363, 0.5934], ["Ga", 0.9995, 0.9975, 0.5878], ["Ga", 0.1667, 0.3308, 0.5901], ["Ga", 0.3372, 0.667, 0.5908], ["Ga", 0.3317, 0.1671, 0.5889], ["Ga", 0.4989, 0.4934, 0.5894], ["Ga", 0.6669, 0.8326, 0.5865], ["Ga", 0.5021, 0.0068, 0.5885], ["Ga", 0.6667, 0.3356, 0.5889], ["Ga", 0.831, 0.6599, 0.5914], ["Ga", 0.8308, 0.1603, 0.5867], ["N", 0.1637, 0.6623, 0.5805], ["N", 0.33, 0.9996, 0.5761], ["N", 0.1663, 0.1653, 0.5759], ["N", 0.3318, 0.4989, 0.5765], ["N", 0.5008, 0.837, 0.5762], ["N", 0.4958, 0.3283, 0.5751], ["N", 0.6654, 0.6619, 0.5765], ["N", 0.8332, 0.9954, 0.574], ["N", 0.6685, 0.1707, 0.575], ["N", 0.8394, 0.5026, 0.5757], ["N", 0.0015, 0.8287, 0.5773], ["N", 0.0008, 0.3311, 0.5766], ["Ga", 0.1653, 0.666, 0.5371], ["Ga", 0.332, 0.9997, 0.5353], ["Ga", 0.167, 0.1669, 0.535], ["Ga", 0.3329, 0.4999, 0.5356], ["Ga", 0.4996, 0.8339, 0.5351], ["Ga", 0.4993, 0.3324, 0.5348], ["Ga", 0.667, 0.6651, 0.5353], ["Ga", 0.8337, 0.9996, 0.5339], ["Ga", 0.6665, 0.1677, 0.5347], ["Ga", 0.8351, 0.5012, 0.5354], ["Ga", 0.0005, 0.8317, 0.5361], ["Ga", 0.0009, 0.3344, 0.5355], ["N", 0.0, 0.5, 0.5218], ["N", 0.1667, 0.8333, 0.5218], ["N", 0.0, 0.0, 0.5218], ["N", 0.1667, 0.3333, 0.5218], ["N", 0.3333, 0.6667, 0.5218], ["N", 0.3333, 0.1667, 0.5218], ["N", 0.5, 0.5, 0.5218], ["N", 0.6667, 0.8333, 0.5218], ["N", 0.5, 0.0, 0.5218], ["N", 0.6667, 0.3333, 0.5218], ["N", 0.8333, 0.6667, 0.5218], ["N", 0.8333, 0.1667, 0.5218], ["Ga", 0.0, 0.5, 0.4806], ["Ga", 0.1667, 0.8333, 0.4806], ["Ga", 0.0, 0.0, 0.4806], ["Ga", 0.1667, 0.3333, 0.4806], ["Ga", 0.3333, 0.6667, 0.4806], ["Ga", 0.3333, 0.1667, 0.4806], ["Ga", 0.5, 0.5, 0.4806], ["Ga", 0.6667, 0.8333, 0.4806], ["Ga", 0.5, 0.0, 0.4806], ["Ga", 0.6667, 0.3333, 0.4806], ["Ga", 0.8333, 0.6667, 0.4806], ["Ga", 0.8333, 0.1667, 0.4806], ["N", 0.1667, 0.6667, 0.4672], ["N", 0.3333, 1.0, 0.4672], ["N", 0.1667, 0.1667, 0.4672], ["N", 0.3333, 0.5, 0.4672], ["N", 0.5, 0.8333, 0.4672], ["N", 0.5, 0.3333, 0.4672], ["N", 0.6667, 0.6667, 0.4672], ["N", 0.8333, 1.0, 0.4672], ["N", 0.6667, 0.1667, 0.4672], ["N", 0.8333, 0.5, 0.4672], ["N", 0.0, 0.8333, 0.4672], ["N", 1.0, 0.3333, 0.4672], ["Ga", 0.1667, 0.6667, 0.426], ["Ga", 0.3333, 1.0, 0.426], ["Ga", 0.1667, 0.1667, 0.426], ["Ga", 0.3333, 0.5, 0.426], ["Ga", 0.5, 0.8333, 0.426], ["Ga", 0.5, 0.3333, 0.426], ["Ga", 0.6667, 0.6667, 0.426], ["Ga", 0.8333, 1.0, 0.426], ["Ga", 0.6667, 0.1667, 0.426], ["Ga", 0.8333, 0.5, 0.426], ["Ga", 0.0, 0.8333, 0.426], ["Ga", 1.0, 0.3333, 0.426], ["N", 0.0, 0.5, 0.4126], ["N", 0.1667, 0.8333, 0.4126], ["N", 0.0, 0.0, 0.4126], ["N", 0.1667, 0.3333, 0.4126], ["N", 0.3333, 0.6667, 0.4126], ["N", 0.3333, 0.1667, 0.4126], ["N", 0.5, 0.5, 0.4126], ["N", 0.6667, 0.8333, 0.4126], ["N", 0.5, 0.0, 0.4126], ["N", 0.6667, 0.3333, 0.4126], ["N", 0.8333, 0.6667, 0.4126], ["N", 0.8333, 0.1667, 0.4126], ["Ga", 0.0, 0.5, 0.3714], ["Ga", 0.1667, 0.8333, 0.3714], ["Ga", 0.0, 0.0, 0.3714], ["Ga", 0.1667, 0.3333, 0.3714], ["Ga", 0.3333, 0.6667, 0.3714], ["Ga", 0.3333, 0.1667, 0.3714], ["Ga", 0.5, 0.5, 0.3714], ["Ga", 0.6667, 0.8333, 0.3714], ["Ga", 0.5, 0.0, 0.3714], ["Ga", 0.6667, 0.3333, 0.3714], ["Ga", 0.8333, 0.6667, 0.3714], ["Ga", 0.8333, 0.1667, 0.3714], ["N", 0.1667, 0.6667, 0.358], ["N", 0.3333, 1.0, 0.358], ["N", 0.1667, 0.1667, 0.358], ["N", 0.3333, 0.5, 0.358], ["N", 0.5, 0.8333, 0.358], ["N", 0.5, 0.3333, 0.358], ["N", 0.6667, 0.6667, 0.358], ["N", 0.8333, 1.0, 0.358], ["N", 0.6667, 0.1667, 0.358], ["N", 0.8333, 0.5, 0.358], ["N", 0.0, 0.8333, 0.358], ["N", 1.0, 0.3333, 0.358], ["H", 0.3333, 1.0, 0.3365], ["H", 0.1667, 0.1667, 0.3365], ["H", 0.3333, 0.5, 0.3365], ["H", 0.5, 0.8333, 0.3365], ["H", 0.6667, 0.6667, 0.3365], ["H", 0.6667, 0.1667, 0.3365], ["H", 0.8333, 0.5, 0.3365], ["H", 0.0, 0.8333, 0.3365], ["H", 1.0, 0.3333, 0.3365], ["Ga", 0.0075, 0.4977, 0.9999], ["Ga", 0.1633, 0.8284, 0.9986], ["Ga", 0.9966, 0.0004, 0.9999], ["Ga", 0.1653, 0.3352, 0.0013], ["Ga", 0.3381, 0.6714, 0.9989], ["Ga", 0.3337, 0.1705, 0.0004], ["Ga", 0.4987, 0.5035, 0.0016], ["Ga", 0.6657, 0.8417, 0.9983], ["Ga", 0.4994, 0.0043, 0.0003], ["Ga", 0.668, 0.3357, 0.002], ["Ga", 0.8336, 0.6675, 0.9991], ["Ga", 0.8334, 0.1675, 0.0033], ["N", 0.1711, 0.6681, 0.0133], ["N", 0.3305, 0.0013, 0.0117], ["N", 0.1667, 0.165, 0.0136], ["N", 0.3334, 0.5036, 0.0136], ["N", 0.5017, 0.8412, 0.0138], ["N", 0.4982, 0.3355, 0.0145], ["N", 0.666, 0.6726, 0.0123], ["N", 0.831, 0.9991, 0.0146], ["N", 0.6639, 0.1674, 0.014], ["N", 0.8395, 0.5022, 0.0131], ["N", 0.9997, 0.833, 0.0125], ["N", 0.0003, 0.3305, 0.016], ["Ga", 0.1676, 0.6667, 0.0541], ["Ga", 0.3325, 0.9998, 0.054], ["Ga", 0.1663, 0.1661, 0.0545], ["Ga", 0.3331, 0.5009, 0.0546], ["Ga", 0.5006, 0.8343, 0.0544], ["Ga", 0.4993, 0.3334, 0.0551], ["Ga", 0.6671, 0.6685, 0.054], ["Ga", 0.8328, 0.9991, 0.0549], ["Ga", 0.6659, 0.1663, 0.055], ["Ga", 0.8353, 0.501, 0.0543], ["Ga", 0.0, 0.8332, 0.0539], ["Ga", 0.0004, 0.3334, 0.0557], ["N", 0.0, 0.5, 0.0681], ["N", 0.1667, 0.8333, 0.0681], ["N", 0.0, 0.0, 0.0681], ["N", 0.1667, 0.3333, 0.0681], ["N", 0.3333, 0.6667, 0.0681], ["N", 0.3333, 0.1667, 0.0681], ["N", 0.5, 0.5, 0.0681], ["N", 0.6667, 0.8333, 0.0681], ["N", 0.5, 0.0, 0.0681], ["N", 0.6667, 0.3333, 0.0681], ["N", 0.8333, 0.6667, 0.0681], ["N", 0.8333, 0.1667, 0.0681], ["Ga", 0.0, 0.5, 0.1092], ["Ga", 0.1667, 0.8333, 0.1092], ["Ga", 0.0, 0.0, 0.1092], ["Ga", 0.1667, 0.3333, 0.1092], ["Ga", 0.3333, 0.6667, 0.1092], ["Ga", 0.3333, 0.1667, 0.1092], ["Ga", 0.5, 0.5, 0.1092], ["Ga", 0.6667, 0.8333, 0.1092], ["Ga", 0.5, 0.0, 0.1092], ["Ga", 0.6667, 0.3333, 0.1092], ["Ga", 0.8333, 0.6667, 0.1092], ["Ga", 0.8333, 0.1667, 0.1092], ["N", 0.1667, 0.6667, 0.1226], ["N", 0.3333, 1.0, 0.1226], ["N", 0.1667, 0.1667, 0.1226], ["N", 0.3333, 0.5, 0.1226], ["N", 0.5, 0.8333, 0.1226], ["N", 0.5, 0.3333, 0.1226], ["N", 0.6667, 0.6667, 0.1226], ["N", 0.8333, 1.0, 0.1226], ["N", 0.6667, 0.1667, 0.1226], ["N", 0.8333, 0.5, 0.1226], ["N", 0.0, 0.8333, 0.1226], ["N", 1.0, 0.3333, 0.1226], ["Ga", 0.1667, 0.6667, 0.1638], ["Ga", 0.3333, 1.0, 0.1638], ["Ga", 0.1667, 0.1667, 0.1638], ["Ga", 0.3333, 0.5, 0.1638], ["Ga", 0.5, 0.8333, 0.1638], ["Ga", 0.5, 0.3333, 0.1638], ["Ga", 0.6667, 0.6667, 0.1638], ["Ga", 0.8333, 1.0, 0.1638], ["Ga", 0.6667, 0.1667, 0.1638], ["Ga", 0.8333, 0.5, 0.1638], ["Ga", 0.0, 0.8333, 0.1638], ["Ga", 1.0, 0.3333, 0.1638], ["N", 0.0, 0.5, 0.1772], ["N", 0.1667, 0.8333, 0.1772], ["N", 0.0, 0.0, 0.1772], ["N", 0.1667, 0.3333, 0.1772], ["N", 0.3333, 0.6667, 0.1772], ["N", 0.3333, 0.1667, 0.1772], ["N", 0.5, 0.5, 0.1772], ["N", 0.6667, 0.8333, 0.1772], ["N", 0.5, 0.0, 0.1772], ["N", 0.6667, 0.3333, 0.1772], ["N", 0.8333, 0.6667, 0.1772], ["N", 0.8333, 0.1667, 0.1772], ["Ga", 0.0, 0.5, 0.2184], ["Ga", 0.1667, 0.8333, 0.2184], ["Ga", 0.0, 0.0, 0.2184], ["Ga", 0.1667, 0.3333, 0.2184], ["Ga", 0.3333, 0.6667, 0.2184], ["Ga", 0.3333, 0.1667, 0.2184], ["Ga", 0.5, 0.5, 0.2184], ["Ga", 0.6667, 0.8333, 0.2184], ["Ga", 0.5, 0.0, 0.2184], ["Ga", 0.6667, 0.3333, 0.2184], ["Ga", 0.8333, 0.6667, 0.2184], ["Ga", 0.8333, 0.1667, 0.2184], ["N", 0.1667, 0.6667, 0.2318], ["N", 0.3333, 1.0, 0.2318], ["N", 0.1667, 0.1667, 0.2318], ["N", 0.3333, 0.5, 0.2318], ["N", 0.5, 0.8333, 0.2318], ["N", 0.5, 0.3333, 0.2318], ["N", 0.6667, 0.6667, 0.2318], ["N", 0.8333, 1.0, 0.2318], ["N", 0.6667, 0.1667, 0.2318], ["N", 0.8333, 0.5, 0.2318], ["N", 0.0, 0.8333, 0.2318], ["N", 1.0, 0.3333, 0.2318], ["H", 0.3333, 1.0, 0.2533], ["H", 0.1667, 0.1667, 0.2533], ["H", 0.3333, 0.5, 0.2533], ["H", 0.5, 0.8333, 0.2533], ["H", 0.6667, 0.6667, 0.2533], ["H", 0.6667, 0.1667, 0.2533], ["H", 0.8333, 0.5, 0.2533], ["H", 0.0, 0.8333, 0.2533], ["H", 1.0, 0.3333, 0.2533], ["O", 0.1366, 0.288, 0.8698], ["Ge", 0.547, 0.2892, 0.8289], ["O", 0.6249, 0.443, 0.673], ["O", 0.8192, 0.9185, 0.9125], ["O", 0.6912, 0.5066, 0.7726], ["Ge", 0.6646, 0.4829, 0.9492], ["O", 0.7976, 0.6385, 0.9614], ["Ge", 0.8647, 0.0331, 0.9426], ["O", 0.3564, 0.7361, 0.7692], ["O", 0.6541, 0.6812, 0.8165], ["Ge", 0.2309, 0.4449, 0.7001], ["O", 0.3212, 0.3747, 0.9114], ["O", 0.4779, 0.9989, 0.9582], ["O", 0.9863, 0.9897, 0.6261], ["Ge", 0.5939, 0.1793, 0.6915], ["Ge", 0.2502, 0.7477, 0.7434], ["Ge", 0.9814, 0.2262, 0.8498], ["O", 0.4157, 0.6996, 0.9636], ["O", 0.1784, 0.4364, 0.7828], ["Ge", 0.3361, 0.5888, 0.7865], ["O", 0.8154, 0.4371, 0.8791], ["O", 0.54, 0.9008, 0.8131], ["O", 0.555, 0.6486, 0.6695], ["Ge", 0.5899, 0.5347, 0.7961], ["O", 0.5645, 0.1931, 0.9122], ["O", 0.3095, 0.1613, 0.632], ["Al", 0.4178, 0.7796, 0.8835], ["Ge", 0.6906, 0.0305, 0.7952], ["Ge", 0.4262, 0.1003, 0.9348], ["O", 0.8671, 0.5068, 0.6847], ["Ge", 0.8657, 0.2515, 0.6475], ["O", 0.4969, 0.476, 0.9614], ["O", 0.7172, 0.256, 0.6631], ["O", 0.7242, 0.3969, 0.8236], ["Al", 0.81, 0.1358, 0.7377], ["O", 0.6698, 0.0674, 0.7612], ["O", 0.9609, 0.1888, 0.768], ["O", 0.6738, 0.412, 0.6221], ["O", 0.8045, 0.1197, 0.6237], ["O", 0.2089, 0.8755, 0.6321], ["O", 0.7932, 0.9461, 0.7945], ["O", 0.4206, 0.0844, 0.6782], ["O", 0.6798, 0.8267, 0.6265], ["O", 0.3186, 0.3727, 0.6748], ["O", 0.3748, 0.6914, 0.6286], ["O", 0.875, 0.5475, 0.7337], ["Ge", 0.6399, 0.351, 0.8916], ["Ge", 0.9666, 0.3292, 0.9428], ["Al", 0.7718, 0.4428, 0.6523], ["O", 0.4693, 0.3744, 0.8108], ["O", 0.6508, 0.0713, 0.7089], ["O", 0.7812, 0.1749, 0.8158], ["Ge", 0.8679, 0.5523, 0.7707], ["O", 0.1711, 0.3316, 0.7286], ["Al", 0.9814, 0.4919, 0.7104], ["O", 0.603, 0.8101, 0.864], ["O", 0.3617, 0.8433, 0.7157], ["O", 0.2343, 0.8725, 0.809], ["O", 0.1112, 0.4833, 0.686], ["O", 0.6404, 0.5756, 0.7202], ["O", 0.0687, 0.4661, 0.9664], ["O", 0.1154, 0.1053, 0.6782], ["Ge", 0.9422, 0.0586, 0.6883], ["Ge", 0.9725, 0.0672, 0.7921], ["O", 0.377, 0.8655, 0.8594], ["O", 0.8608, 0.4008, 0.9311], ["Ge", 0.0677, 0.364, 0.7536], ["O", 0.1342, 0.2927, 0.6283], ["O", 0.3483, 0.5985, 0.8808], ["O", 0.1907, 0.3144, 0.964], ["O", 0.9375, 0.206, 0.6749], ["Al", 0.5565, 0.7562, 0.8284], ["O", 0.9779, 0.3783, 0.8429], ["Ge", 0.7271, 0.9432, 0.8857], ["O", 0.0879, 0.4541, 0.9081], ["Ge", 0.2247, 0.4343, 0.8904], ["O", 0.922, 0.4403, 0.7843], ["O", 0.6419, 0.3298, 0.9642], ["O", 0.3812, 0.5898, 0.7134], ["Ge", 0.1905, 0.8014, 0.9265], ["O", 0.633, 0.4751, 0.9137], ["O", 0.6088, 0.8139, 0.7296], ["Al", 0.8536, 0.3553, 0.8169], ["O", 0.1747, 0.8482, 0.7511], ["O", 0.1239, 0.5715, 0.7368], ["O", 0.8856, 0.0458, 0.7217], ["O", 0.4419, 0.4561, 0.6258], ["O", 0.0487, 0.689, 0.9049], ["Ge", 0.4999, 0.8507, 0.9428], ["O", 0.9666, 0.1933, 0.9228], ["Ge", 0.3341, 0.3418, 0.9457], ["Ge", 0.116, 0.8647, 0.7849], ["O", 0.8363, 0.8857, 0.6756], ["O", 0.1453, 0.7854, 0.9614], ["O", 0.5713, 0.9067, 0.9076], ["O", 0.9671, 0.988, 0.9625], ["O", 0.5207, 0.3103, 0.8651], ["O", 0.5032, 0.0564, 0.6251], ["O", 0.2713, 0.9819, 0.9179], ["O", 0.953, 0.7122, 0.7884], ["Ge", 0.5319, 0.8855, 0.7084], ["O", 0.9187, 0.3235, 0.7304], ["O", 0.386, 0.6206, 0.8207], ["O", 0.8374, 0.6886, 0.6309], ["O", 0.0816, 0.0045, 0.7816], ["O", 0.6251, 0.3006, 0.7167], ["O", 0.6745, 0.9064, 0.96], ["Ge", 0.3574, 0.0254, 0.6439], ["O", 0.9226, 0.4203, 0.6316], ["O", 0.4794, 0.5701, 0.7686], ["O", 0.3567, 0.1904, 0.9567], ["O", 0.3338, 0.7756, 0.9193], ["O", 0.4794, 0.1171, 0.8211], ["O", 0.0329, 0.1446, 0.8247], ["Al", 0.7222, 0.483, 0.7096], ["Ge", 0.5347, 0.6316, 0.732], ["Ge", 0.8463, 0.8445, 0.641], ["O", 0.5356, 0.8834, 0.6714], ["Ge", 0.5233, 0.7584, 0.6483], ["O", 0.8263, 0.0988, 0.8682], ["Ge", 0.9578, 0.5059, 0.9025], ["Ge", 0.5011, 0.478, 0.6595], ["O", 0.8447, 0.176, 0.9649], ["Ge", 0.2028, 0.2202, 0.6506], ["Al", 0.3941, 0.9377, 0.8268]]}, "definitions": "The barrier for holes is the channel's valence edge less the insulator's, and that for electrons is the insulator's conduction edge less the channel's. By our own rule, the glass's valence edge passes over one filled level for every 20 anions, which in oxides usually puts it 0.2 to 0.7 eV under the highest, and with nitrogen can put it further. Its conduction edge passes over up to as many empty levels that are spread over fewer than ten atoms.", "run_times": ["r²SCAN and HSE06 on the channel's crystal (4 atoms): 11 s on 16 vCPUs (Intel Xeon).", "melt, quench and vibrations of the glass with PET-MAD, 6 runs (116 atoms): 2,200 to 2,791 s each on 4 vCPUs (AMD EPYC).", "r²SCAN relaxation of the glass in the DFT code, 6 runs (116 atoms): 243 to 450 s each on 16 vCPUs (Intel Xeon).", "levels of the glass in the DFT code, once with HSE06 and twice with dielectric-dependent PBE0, 6 runs (116 atoms): 543 to 1,738 s each on 16 vCPUs (Intel Xeon).", "melt and quench of the insulator on the channel with PET-MAD, 10 runs (293 atoms): 981 to 2,770 s each on 16 vCPUs (AMD EPYC, Intel Xeon).", "r²SCAN relaxation of the stack in the DFT code, 10 runs (383 atoms): 373 to 1,180 s each on 16 vCPUs (Intel Xeon)."]}